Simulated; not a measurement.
{"formula": "KSnF3", "space_group": "P-1", "property": "refractive index and optical absorption", "method": {"name": "r²SCAN by independent particles, moved to HSE06's gap, without excitons, local fields, phonons or spin–orbit coupling", "program": "dft", "known_error": "In our tests on 54 crystals with direct gaps over 1.2 eV, it missed the refractive index measured below the gap by 3% on average, while Abbe numbers were about a quarter too high, and absorption near the edge was often only half the measured."}, "notes": ["The onsets rest on HSE06's gap, which is too narrow in such halides, and leave out excitons, which lower a real edge and so take back part of that error. In our tests on five, that gap lay from 1.5 eV under the measured edge of absorption to 0.3 above it.", "Coordinates of k are in the reciprocal axes of the conventional cell.", "The remaining notes are on the crystal's structure and ground state.", "The gap of a halide in r²SCAN is typically 25 to 35% too narrow, by our tests."], "values": {"refractive_index_at_long_wavelengths": 1.66, "electronic_permittivity": 2.77, "refractive_index_at_589_nm": 1.71, "refractive_index_at_589_nm_by_polarisation": {"at 39° from c": 1.67, "at 9° from a": 1.72, "at 46° from b": 1.73}, "birefringence_at_long_wavelengths": 0.045, "birefringence_at_589_nm": 0.059, "abbe_number": 21, "onset_of_direct_absorption_at_1_per_μm_eV": 4.63, "onset_above_band_gap_eV": 0.34, "onset_of_direct_absorption_at_10_per_μm_eV": 4.87, "direct_absorption_at_589_nm_per_μm": 0, "efficiency_of_an_ideal_solar_cell_0.5_μm_thick_by_direct_absorption_percent": 0.0}, "structure": {"cell": {"a": 7.997, "b": 9.964, "c": 10.246, "alpha": 80.92, "beta": 72.6, "gamma": 73.89}, "sites": [["K", "2i", 0.0451, 0.3815, 0.3612], ["K", "2i", 0.2391, 0.5193, 0.9889], ["K", "2i", 0.244, 0.0102, 0.4895], ["K", "2i", 0.4468, 0.6506, 0.6086], ["Sn", "2i", 0.0378, 0.1215, 0.1449], ["Sn", "2i", 0.2326, 0.248, 0.7454], ["Sn", "2i", 0.2909, 0.7142, 0.257], ["Sn", "2i", 0.4736, 0.8557, 0.8701], ["F", "2i", 0.0508, 0.6343, 0.2341], ["F", "2i", 0.0623, 0.324, 0.0792], ["F", "2i", 0.0877, 0.8633, 0.3602], ["F", "2i", 0.1119, 0.8131, 0.6665], ["F", "2i", 0.2297, 0.778, 0.8951], ["F", "2i", 0.2413, 0.2743, 0.5429], ["F", "2i", 0.2444, 0.1389, 0.2463], ["F", "2i", 0.2632, 0.5767, 0.4273], ["F", "2i", 0.2671, 0.4455, 0.7401], ["F", "2i", 0.42, 0.3545, 0.1663], ["F", "2i", 0.4541, 0.7856, 0.3582], ["F", "2i", 0.4463, 0.9056, 0.6745]], "relaxed_in": "r²SCAN", "starting_structure": "a measured one from the Crystallography Open Database"}, "ground_state": {"method": "r²SCAN", "program": "dft", "energy_above_hull_meV_per_atom": 0, "magnetic_order": "none"}, "notes_on_the_results": {"notes": ["Every transition is moved up by 0.56 eV, which makes the least direct gap 4.38 eV, as in HSE06. The band gap in HSE06 is 4.29 eV, and without phonons nothing is absorbed between the two.", "The transition across r²SCAN's least direct gap, at a point near k = (0.1, 0.33, −0.07), is weak: its Kane energy 2|p|²/m is 0.04 eV, as a mean over polarisations. The first transition at that point whose mean Kane energy is 1 eV or more lies 0.60 eV higher.", "Some polarisation reaches 1 per μm at 4.40 eV, and at 4.75 eV all of them do, a spread of 0.36 eV. The first polarisation lies at 21° from b and the last at 30° from c, 85° apart. In between, the strongest absorption falls back to 0.95 per μm, at 4.54 eV.", "Up to 11 eV, the mean ε₂, smoothed by 0.1 eV, has peaks of 4.4 at 5.3 eV and 1.6 at 8.6 eV."]}, "run_times": {"this_property": ["HSE06 single point with band energies (40 atoms, 12 k-points, bands at 8 k-points): 45 s on 32 vCPUs (AMD EPYC).", "r²SCAN single point with independent-particle optics (40 atoms, 36 k-points, 322 bands, k·p interpolation between the k-points): 75 s on 16 vCPUs (AMD EPYC).", "r²SCAN single point with independent-particle optics (40 atoms, 36 k-points, 1 k-point for the optics, 78 empty bands): 39 s on 16 vCPUs (AMD EPYC).", "Together these used 54 vCPU-minutes."]}}